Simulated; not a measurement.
{"film": "amorphous In–Ga–Zn oxide (In:Ga:Zn = 5:1:3)", "defect": "one added H", "method": "Plane-wave PAW DFT in VASP 6.6.1, with the potentials In_d, Ga_d_GW, Zn, O and H, at 450 eV, in a periodic amorphous cell of about 72 metal atoms, made self-consistent at the one k-point (¼, ¼, ¼). Each run begins with a rough one in PBEsol, which in a charged cell gives a BRMIX warning, as it starts from neutral atoms. Every run is a single point at a structure that r²SCAN relaxed in our DFT code, in a cell that a learned potential had quenched. A defect's structure is a minimum from a search about one site. It needn't be the lowest there, nor its charge the stable one. The cell has one defect for about 100 O, and a uniform background cancels any charge. Its O are matched to the perfect film's by the least movement, which also names any vacant site, and a distance from the defect is from the nearest of that site and its H. r²SCAN and LAK are meta-GGAs, and HSE06 is a screened hybrid. A quadrupole coupling, as NMR sees it, is C_Q = eQV_zz/h, where V_zz is the largest principal value in size of the electric field gradient at the nucleus, with the atoms at rest and no spin. η is that tensor's asymmetry, from 0 to 1, and near 1 the sign of C_Q means little. Q is 2.85783 for ²H, −25.58 for ¹⁷O, 772 for ¹¹⁵In, 107 for ⁷¹Ga and 122 for ⁶⁷Zn, in mb (Pyykkö, Mol. Phys. 116, 1328, 2018), the last good to 8%. The cores are frozen, so their polarisation is left out. The atoms described are any H, any hydroxyl's O, the nearest metal to any H on metal and, where electrons are trapped, the nearby metal or pair of metals whose spheres gain most s electrons in r²SCAN. Beside an H, those must also match the metals that hold the electrons in our DFT code. If that leaves no O or no metal, the most changed one is added, which is that within 4 Å whose 1s level the defect moves most, up or down. In, Ga and Zn count as bonded to O within 2.65, 2.35 and 2.5 Å, and to H within 2.45, 2.2 and 2.25, and H to O within 1.3.", "film's_making": "The film is modelled by 6 cubic, periodic and stoichiometric cells of 168 atoms, with no surface and no hydrogen of their own. A learned potential cooled each from a melt, at 10 K/ps from 1,900 to 700 K, at no pressure. 2 more of this film's cells were dropped for beginning to crystallise. r²SCAN relaxed the cells to zero pressure, though a cube keeps a shear stress of about 1 GPa, and aged them: it put a vacancy (neutral, and +2) or a proton at each O, or a hydride beside each metal atom, relaxed, undid that and relaxed again, and kept any form that was over 0.04 eV lower with no O–O or metal–metal bond. A wider search can still find lower ones. A sputtered or ALD film isn't made so, and its structure may differ.", "known_errors": "Against PySCF's r²SCAN with all electrons in 11 small molecules, the gradients at In, Ga and Zn were on average 10 to 12% too small with the usual potentials, and 2 to 4% with semicore ones, which free the next s and p shells. With either they were about 4% too small at O, and 3% too large at H. In four cells of amorphous InGaZnO₄, semicore potentials raised In's by 10%, Ga's by 9% and Zn's by 4%. No value here is corrected for that. In five defects' cells with the usual potentials, a cutoff of 600 eV or four k-points moved an element's in r²SCAN by under 1% on average. No larger cell was tried, and no second code has repeated a film.", "lab_check": "Against seven measured couplings of Zn, Ga and O in crystalline oxides and hydroxides, r²SCAN's median miss was 20%, which misses our bar of 15%, LAK's 20% and HSE06's 18%. r²SCAN's were 20 to 26% too small at three Ga, 43% at the one Zn, and up to 17% too large at three O. With semicore potentials, which we tried afterwards, its median miss was 18%. We found none at In or H, or in a film.", "series": "Quadrupole couplings: added H atoms in amorphous In–Ga–Zn oxide (In:Ga:Zn = 5:1:3)", "cell": {"name": "cell 6, site 130", "atoms_with_no_defect": "In40 Ga8 Zn24 O96", "side_Å": 12.89, "film's_density_g/cm³": 6.31}, "charge": "−1", "hydrogen_is": "a hydroxyl", "atoms_within_4_Å_of_the_defect_or_described_below,_by_their_numbers_in_this_cell,_xyz_in_Å": "H 168: 0.00 0.00 0.00; O 109: 0.60 -0.72 -0.33; O 130: -0.86 1.43 0.46; O 91: -0.15 -1.16 2.09; In 30: 1.26 2.01 0.76; Zn 63: 1.67 -1.33 1.30; In 5: -0.85 -2.35 0.03; In 22: -1.84 1.10 -1.49; In 25: 1.41 -0.17 -2.24; O 74: -2.51 -0.79 -0.53; O 102: -0.64 -0.29 -2.71; Zn 50: -0.92 0.64 2.60; O 95: 1.88 1.68 -1.29; O 164: 2.48 0.55 1.83; Zn 58: -3.29 -0.20 1.12; O 123: 1.08 -3.36 0.58; O 111: 0.51 2.08 2.88; O 134: -0.97 3.11 -1.95; O 120: -0.98 -3.23 -1.92; O 132: 2.41 -1.98 -2.32; O 119: -2.91 1.12 2.47; O 86: 3.49 -1.76 0.76; In 39: -2.94 -3.58 1.52", "about_this_form": ["In r²SCAN this form's highest filled level lies over the conduction edge or within 0.3 eV of it, so in a larger cell the band may take its electrons.", "Its H is bonded as at charge +1, and metals nearby trap the two further electrons. Except in Ga-rich films with no In, such forms nearly always lie over their site's form at +1 in HSE06, even with the Fermi level at the conduction edge.", "The film doesn't go back once this defect is undone, so its changes include a lasting rearrangement."], "nuclei": [{"nucleus": "²H of atom 168", "is": "a hydroxyl's H", "neighbours_(and_how_many_O_each_metal_has)": "nearest O at 0.995 and 1.73 Å; its O has Zn at 2.05 Å (5 O), In at 2.15 Å (5 O), In at 2.21 Å (5 O)", "C_Q_MHz": {"r²SCAN": 0.199, "LAK": 0.196, "HSE06": 0.2}, "η": {"r²SCAN": 0.04, "LAK": 0.04, "HSE06": 0.04}}, {"nucleus": "¹⁷O of atom 109", "is": "a hydroxyl's O", "neighbours_(and_how_many_O_each_metal_has)": "Zn at 2.05 Å (5 O), In at 2.15 Å (5 O), In at 2.21 Å (5 O); H at 0.995 Å", "from_the_defect_Å": 0.99, "in_the_perfect_film": "Zn at 2.01 Å (5 O), In at 2.10 Å (6 O), In at 2.10 Å (5 O), In at 2.27 Å (6 O)", "moved_from_there_Å": 0.38, "in_the_perfect_film_in_r²SCAN": {"C_Q_MHz": -2.77, "η": 0.74}, "C_Q_MHz": {"r²SCAN": -5.06, "LAK": -5.44, "HSE06": -5.0}, "η": {"r²SCAN": 0.45, "LAK": 0.4, "HSE06": 0.47}}, {"nucleus": "¹¹⁵In of atom 39", "is": "a metal with a share of the trapped electrons", "neighbours": "O at 2.08, 2.10, 2.14 and 2.25 Å; nearest metal In at 2.84 Å", "from_the_defect_Å": 4.87, "in_the_perfect_film": "O at 2.06, 2.08, 2.08, 2.15 and 2.22 Å; nearest metal Zn at 3.20 Å", "moved_from_there_Å": 0.36, "s_electrons_gained_in_r²SCAN": 0.1, "in_the_perfect_film_in_r²SCAN": {"C_Q_MHz": -178, "η": 0.66}, "C_Q_MHz": {"r²SCAN": -86, "LAK": -96, "HSE06": -98}, "η": {"r²SCAN": 0.67, "LAK": 0.71, "HSE06": 0.71}}, {"nucleus": "¹¹⁵In of atom 5", "is": "a metal with a share of the trapped electrons", "neighbours": "O at 2.14, 2.21, 2.25, 2.35 and 2.48 Å; nearest metal In at 2.84 Å", "from_the_defect_Å": 2.5, "in_the_perfect_film": "O at 2.08, 2.10, 2.12, 2.16 and 2.32 Å; nearest metal Zn at 2.77 Å", "moved_from_there_Å": 0.48, "s_electrons_gained_in_r²SCAN": 0.1, "in_the_perfect_film_in_r²SCAN": {"C_Q_MHz": 231, "η": 0.88}, "C_Q_MHz": {"r²SCAN": -137, "LAK": -155, "HSE06": -156}, "η": {"r²SCAN": 0.77, "LAK": 0.66, "HSE06": 0.7}}], "other_atoms_within_4_Å": {"columns": "the atom (and its neighbours), its distance from the defect in Å, C_Q in MHz in the perfect film in r²SCAN, the same here in r²SCAN, LAK and HSE06, and η here in r²SCAN", "rows": ["O 130 (In3Zn) 1.73 2.94 3.24 3.05 3.45 0.88", "O 91 (In2Zn2) 2.39 2.24 -2.61 -2.57 -2.76 0.48", "In 30 (6 O) 2.49 -147 109 109 113 0.40", "Zn 63 (5 O) 2.50 18.2 -25.1 -25.6 -26.3 0.80", "In 22 (6 O) 2.61 181 106 105 115 0.24", "In 25 (5 O, was 6 O) 2.66 -127 -158 -157 -170 0.70", "O 74 (In2Zn2) 2.68 2.47 -1.97 -1.84 -2.03 0.50", "O 102 (In2Zn2) 2.80 2.63 2.85 2.77 3.00 0.80", "Zn 50 (5 O) 2.83 9.6 6.7 6.9 6.8 0.76", "O 95 (In4) 2.83 -1.55 -1.13 -1.06 1.22 0.94", "O 164 (In3Zn) 3.13 1.78 1.91 1.84 2.07 0.81", "Zn 58 (4 O) 3.48 -20.4 -20.2 -20.5 -21.2 0.97", "O 123 (In2Zn2) 3.58 3.20 2.95 2.75 3.10 0.29", "O 111 (In3Zn) 3.59 -2.16 -2.47 -2.33 -2.58 0.14", "O 134 (In4, was In3) 3.80 4.22 4.28 3.99 4.55 0.13", "O 120 (In2Zn) 3.88 4.57 4.63 4.27 4.88 0.46", "O 132 (InZn3) 3.88 3.79 4.12 3.87 4.31 0.85", "O 119 (InZn3) 3.98 2.47 2.07 1.96 2.16 0.28", "O 86 (In2Zn2) 3.98 2.36 2.53 2.15 2.80 0.58"]}, "run_times": ["r²SCAN ground state, with core levels and field gradients, in VASP, 2 runs (168 to 169 atoms): 766 to 940 s each on 16 vCPUs (AMD EPYC, Intel Xeon).", "LAK ground state, with core levels and field gradients, in VASP (169 atoms): 1,139 s on 16 vCPUs (AMD EPYC).", "HSE06 ground state, with core levels and field gradients, in VASP (169 atoms): 3,179 s on 16 vCPUs (AMD EPYC)."]}